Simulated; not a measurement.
{"material": "amorphous SiO₂/largely crystalline HfO₂ with an oxide layer of 75% Tm and 25% C", "family": "dipole layers between amorphous silica and largely crystalline hafnia", "design": {"dopant": "Tm", "codopant": "C", "share": 25}, "added_cations_1e14_per_cm2": {"C": 1.81, "Tm": 5.44}, "method": "Learned potentials made this structure. NEP89 quenched the two films, and PET-MAD relaxed them, and then, with every mass set to 25 u, melted the middle of the stack at 5000 K, held it at 3200 K for 4.5 ps, cooled it to 1400 K in 9 ps and then to 100 K, and relaxed it. r²SCAN in our DFT code at 500 eV (PAW, Γ point, dipole correction) then relaxed it for up to 12 steps, towards 0.12 eV/Å. Atoms tagged 0 stayed where the potentials put them, and those tagged 2 moved as one body. The undoped stacks' and crystalline oxides' values were calculated beforehand in our DFT code, with the same PAW files. A threshold shift is the vacuum step of a blank, which is the same stack with a layer of HfO₂, less this stack's. The learned potential is poor for open 4f shells, so it melted Lu in place of Tm, and only the DFT relaxation tells the two apart. There Tm is trivalent, with its 4f electrons held in the core, so their levels are left out of the gap. In trials with C alone, no chain of bonds joined the silica to the hafnia in 12 of 16 cells. The shift of such a cell is that of two separate faces with the oxide between them, and not of a bonded gate stack. About half of the carbon was free CO₂.", "check_against_measurements": "This method missed its check: for six elements, differences between mean shifts were 0.32 V off, where 0.25 was allowed and predicting no change gives 0.44. That supports a large change's direction, and not its size. The other quantities are unchecked. No measured shift was compared for C. No measured shift was compared for Tm.", "limits": "There is no silicon channel, gate metal or fixed charge, and the layer was put at the interface by hand. The potentials have no explicit long-range electrostatics. PET-MAD's energies favour large dipoles more than r²SCAN's do, so it probably exaggerates differences between layers. The slab's free faces can set its gap. The melt's height is fixed by an assumed volume for each oxide, which the added thickness mostly repeats.", "note": "This is one small glass. Its step scatters from glass to glass by 0.6 to 1.2 V, depending on the layer, so only the mean of many is a prediction. A state's shares are as our DFT code divides it among the atoms, and another division would give other shares.", "caution": "Some of these results are doubtful; see the notes after them.", "zero_of_the_shifts": "The blank only adds HfO₂ to HfO₂, which should shift nothing, yet its vacuum step lies 0.26 ± 0.05 V from that of the stack with no layer, for an unknown cause. So the zero of these shifts is unsure by about that much, and those from the blank were mostly more negative than the measured ones.", "threshold_shift_of_all_cells_V": {"mean": -0.318, "standard_error": 0.092, "cells": 124, "mean_from_the_stack_with_no_layer": -0.047}, "left_out_of_the_mean_because": "the gap was under 0.2 eV", "r2SCAN": {"vacuum_step_hafnia_less_silica_eV": -1.573, "slab_gap_eV": 0.027, "highest_filled_state_shares": {"O": 0.95, "Si": 0.03, "Hf": 0.0, "Tm": 0.01, "C": 0.01}, "lowest_empty_state_shares": {"O": 0.96, "Si": 0.0, "Hf": 0.03, "Tm": 0.0, "C": 0.0}, "threshold_shift_V": 0.155, "largest_force_left_eV_per_angstrom": 0.095, "dopants": {"C": {"effective_coordination_number": 1.98, "oxygen_bond_angstrom": 1.252, "share_of_its_oxygens_on_Si": 0.0, "share_of_its_oxygens_on_Hf": 0.5}, "Tm": {"effective_coordination_number": 5.38, "oxygen_bond_angstrom": 2.218, "share_of_its_oxygens_on_Si": 0.5, "share_of_its_oxygens_on_Hf": 0.54}}, "Si_O_Si_bridges": 38, "oxygens_on_one_Si": 19, "O_O_bonds": 0}, "structure_from_the_learned_potentials": {"cell_angstrom": [10.5, 10.5, 30.0], "elements": "O O O O O O Si O O O O O Si Si O O Si O O Si O O Si Si O O O Si O Si Si O O O O O Si O O O Si O O Si Si Si O Si Si Si Si Si O O Si Si O O O O O Si O O Si O O O O O O O Hf O Hf Hf O Hf Hf Hf O Hf O O O O O O O Hf Hf O Hf Hf O O O O Hf O O O Hf O O O O Hf O O O O O Hf O O O Hf Hf Hf O Hf O O O Hf Hf O O O O O O O O O O Hf Hf O O O Hf O Tm O O O O Tm O Tm C O Tm Tm O O O Tm O O O O C", "tags": "110111010000111101000011111101010110011010100010111110011111100110000001211121212222122121212111212211212112111221112111122221221122122221211122111111111111111111111", "positions_angstrom": [[7.735, 4.415, 11.241], [4.011, 5.283, 10.868], [5.738, 10.232, 6.547], [9.072, 7.296, 10.799], [1.993, 1.941, 14.566], [4.53, 0.774, 10.933], [6.43, 6.566, 7.775], [0.803, 5.357, 14.656], [1.25, 0.537, 7.66], [0.655, 1.933, 5.54], [3.642, 8.702, 6.985], [6.142, 5.999, 9.297], [4.272, 4.171, 12.01], [4.939, 6.536, 10.313], [10.041, 1.362, 9.367], [7.146, 1.592, 11.504], [0.728, 7.141, 8.176], [2.31, 1.903, 9.632], [9.621, 7.134, 5.629], [8.644, 1.46, 8.514], [10.139, 5.967, 7.933], [3.02, 0.403, 5.867], [1.735, 2.394, 13.027], [0.123, 7.399, 11.136], [8.926, 4.078, 19.998], [0.988, 7.295, 9.758], [4.645, 9.942, 14.788], [0.116, 4.916, 16.067], [0.461, 9.756, 5.434], [6.7, 7.751, 16.299], [0.999, 1.764, 8.696], [7.03, 9.833, 13.274], [2.16, 6.698, 7.524], [0.534, 6.141, 12.128], [5.412, 3.141, 11.214], [4.944, 6.432, 7.061], [1.363, 0.512, 6.043], [7.674, 2.582, 9.247], [10.303, 10.305, 14.501], [7.773, 0.113, 8.288], [3.344, 0.629, 9.837], [8.379, 9.39, 6.118], [6.604, 6.467, 15.272], [7.14, 9.61, 7.175], [4.124, 10.233, 6.924], [3.674, 7.267, 7.696], [2.392, 7.723, 17.467], [10.28, 2.947, 6.524], [3.475, 8.948, 14.28], [1.443, 8.646, 16.568], [1.737, 9.938, 11.864], [7.217, 3.05, 10.727], [0.533, 3.503, 12.838], [0.056, 8.493, 7.58], [9.87, 8.713, 6.128], [5.554, 1.561, 11.883], [0.548, 8.847, 11.82], [2.891, 9.467, 12.878], [3.05, 3.146, 12.33], [2.339, 9.432, 15.434], [9.285, 5.683, 16.561], [9.252, 5.818, 6.577], [8.962, 2.128, 7.062], [5.748, 7.165, 11.525], [0.053, 5.039, 13.228], [9.746, 4.379, 5.933], [3.961, 7.389, 9.291], [6.796, 8.162, 7.838], [7.65, 5.815, 6.982], [4.055, 0.388, 8.418], [0.745, 3.134, 7.84], [2.394, 9.942, 10.362], [5.218, 6.663, 23.036], [7.626, 7.488, 17.643], [5.812, 3.021, 17.296], [9.239, 8.763, 17.371], [5.217, 2.779, 24.509], [8.3, 0.662, 19.095], [3.467, 4.075, 24.139], [1.628, 0.373, 19.103], [1.718, 2.78, 24.511], [6.969, 9.326, 24.136], [10.468, 0.297, 22.75], [6.967, 2.826, 22.554], [8.823, 0.316, 17.17], [5.22, 8.032, 24.507], [5.217, 10.472, 24.561], [5.662, 4.618, 20.586], [3.465, 2.825, 22.554], [5.025, 9.384, 18.345], [3.468, 9.326, 24.136], [1.901, 2.029, 17.304], [6.965, 4.076, 24.139], [0.055, 2.868, 20.407], [1.496, 6.712, 20.889], [8.652, 1.635, 20.923], [3.468, 0.298, 22.747], [4.414, 8.161, 19.707], [8.715, 6.662, 23.037], [10.471, 8.076, 22.55], [10.34, 1.635, 18.83], [8.802, 6.76, 20.865], [10.468, 9.323, 24.138], [3.463, 5.35, 19.15], [3.469, 5.548, 22.75], [0.799, 9.97, 17.359], [4.245, 2.804, 18.732], [1.717, 6.662, 23.034], [6.777, 2.698, 15.507], [7.061, 2.295, 18.778], [1.52, 1.332, 20.897], [8.718, 8.031, 24.508], [8.717, 10.472, 24.566], [7.064, 3.219, 20.56], [9.906, 3.429, 15.841], [0.056, 8.048, 16.035], [10.468, 2.823, 22.557], [6.398, 0.659, 14.927], [10.324, 7.966, 20.432], [2.667, 3.895, 17.885], [6.675, 10.058, 19.048], [5.219, 1.412, 23.036], [3.469, 8.075, 22.552], [1.717, 5.221, 24.562], [5.217, 5.222, 24.563], [3.983, 3.579, 20.554], [1.717, 1.412, 23.038], [8.719, 2.781, 24.512], [5.338, 1.01, 16.661], [1.8, 3.647, 19.847], [8.714, 5.222, 24.565], [6.966, 5.548, 22.749], [1.591, 9.066, 19.85], [6.971, 8.076, 22.551], [1.717, 8.03, 24.506], [6.97, 0.3, 22.749], [1.718, 10.471, 24.564], [2.752, 7.208, 19.385], [10.466, 4.076, 24.141], [9.379, 9.494, 19.434], [5.284, 2.037, 20.981], [1.222, 5.008, 17.197], [8.719, 1.413, 23.04], [10.465, 5.548, 22.751], [10.466, 1.452, 16.297], [5.323, 1.521, 13.44], [3.608, 7.385, 14.362], [7.427, 9.13, 15.824], [8.481, 0.998, 14.531], [8.533, 5.798, 18.68], [8.948, 5.18, 13.522], [3.272, 0.905, 16.036], [9.12, 10.438, 14.19], [1.356, 1.002, 12.205], [7.903, 4.541, 15.397], [4.566, 5.759, 15.083], [10.136, 7.236, 18.574], [5.209, 8.038, 16.855], [8.574, 8.214, 13.301], [7.689, 6.435, 12.015], [4.148, 4.089, 16.439], [6.974, 4.629, 17.443], [4.94, 4.728, 13.345], [3.384, 0.016, 18.169], [8.185, 9.362, 13.494]]}, "structure_after_r2SCAN": {"cell_angstrom": [10.5, 10.5, 30.0], "elements": "O O O O O O Si O O O O O Si Si O O Si O O Si O O Si Si O O O Si O Si Si O O O O O Si O O O Si O O Si Si Si O Si Si Si Si Si O O Si Si O O O O O Si O O Si O O O O O O O Hf O Hf Hf O Hf Hf Hf O Hf O O O O O O O Hf Hf O Hf Hf O O O O Hf O O O Hf O O O O Hf O O O O O Hf O O O Hf Hf Hf O Hf O O O Hf Hf O O O O O O O O O O Hf Hf O O O Hf O Tm O O O O Tm O Tm C O Tm Tm O O O Tm O O O O C", "tags": "110111010000111101000011111101010110011010100010111110011111100110000001211121212222122121212111212211212112111221112111122221221122122221211122111111111111111111111", "positions_angstrom": [[7.609, 4.341, 11.27], [3.991, 5.229, 10.824], [5.738, 10.232, 6.547], [9.042, 7.236, 10.719], [1.796, 1.913, 14.473], [4.444, 0.68, 10.943], [6.43, 6.566, 7.775], [0.724, 5.307, 14.653], [1.25, 0.537, 7.66], [0.655, 1.933, 5.54], [3.642, 8.702, 6.985], [6.142, 5.999, 9.297], [4.218, 4.116, 11.974], [4.899, 6.497, 10.288], [10.039, 1.367, 9.368], [7.064, 1.519, 11.505], [0.728, 7.141, 8.176], [2.314, 1.92, 9.625], [9.621, 7.134, 5.629], [8.644, 1.46, 8.514], [10.139, 5.967, 7.933], [3.02, 0.403, 5.867], [1.616, 2.394, 12.926], [0.088, 7.398, 11.101], [8.759, 4.066, 19.881], [0.988, 7.269, 9.76], [4.51, 9.839, 14.697], [-0.069, 4.841, 16.001], [0.461, 9.756, 5.434], [6.544, 7.666, 16.129], [0.999, 1.764, 8.696], [6.91, 9.761, 13.168], [2.16, 6.698, 7.524], [0.504, 6.187, 12.143], [5.329, 3.058, 11.191], [4.944, 6.432, 7.061], [1.363, 0.512, 6.043], [7.646, 2.553, 9.254], [10.207, 10.257, 14.282], [7.773, 0.113, 8.288], [3.294, 0.607, 9.804], [8.379, 9.39, 6.118], [6.51, 6.412, 15.078], [7.14, 9.61, 7.175], [4.124, 10.233, 6.924], [3.674, 7.267, 7.696], [2.145, 7.6, 17.264], [10.28, 2.947, 6.524], [3.328, 8.89, 14.129], [1.233, 8.57, 16.364], [1.612, 9.963, 11.748], [7.134, 2.972, 10.719], [0.448, 3.532, 12.744], [0.056, 8.493, 7.58], [9.87, 8.713, 6.128], [5.467, 1.48, 11.868], [0.42, 8.877, 11.742], [2.775, 9.499, 12.759], [2.971, 3.124, 12.301], [2.174, 9.357, 15.279], [9.086, 5.618, 16.428], [9.252, 5.818, 6.577], [8.962, 2.128, 7.062], [5.673, 7.142, 11.519], [-0.002, 5.052, 13.19], [9.746, 4.379, 5.933], [3.961, 7.389, 9.291], [6.796, 8.162, 7.838], [7.65, 5.815, 6.982], [4.055, 0.388, 8.418], [0.745, 3.134, 7.84], [2.28, 9.942, 10.26], [5.082, 6.606, 22.885], [7.431, 7.439, 17.5], [5.663, 2.94, 17.175], [9.045, 8.72, 17.207], [5.081, 2.722, 24.359], [8.119, 0.62, 18.915], [3.331, 4.018, 23.989], [1.453, 0.331, 18.865], [1.582, 2.723, 24.361], [6.833, 9.269, 23.986], [10.332, 0.24, 22.6], [6.832, 2.769, 22.404], [8.633, 0.284, 17.0], [5.084, 7.974, 24.356], [5.081, 10.415, 24.411], [5.491, 4.585, 20.406], [3.33, 2.768, 22.404], [4.89, 9.329, 18.078], [3.332, 9.269, 23.986], [1.731, 1.909, 17.17], [6.829, 4.019, 23.989], [-0.202, 2.796, 20.264], [1.327, 6.695, 20.728], [8.535, 1.602, 20.766], [3.332, 0.241, 22.597], [4.243, 8.091, 19.432], [8.58, 6.605, 22.887], [10.335, 8.019, 22.4], [10.166, 1.599, 18.676], [8.604, 6.743, 20.732], [10.332, 9.266, 23.988], [3.159, 5.233, 19.078], [3.333, 5.491, 22.6], [0.596, 9.883, 17.187], [4.078, 2.735, 18.6], [1.581, 6.605, 22.884], [6.664, 2.575, 15.442], [6.906, 2.268, 18.658], [1.378, 1.293, 20.708], [8.582, 7.974, 24.358], [8.581, 10.415, 24.416], [6.888, 3.196, 20.434], [9.724, 3.374, 15.691], [-0.173, 8.0, 15.843], [10.333, 2.766, 22.407], [6.31, 0.549, 14.864], [10.159, 7.954, 20.277], [2.498, 3.738, 17.7], [6.514, 9.987, 18.867], [5.083, 1.355, 22.886], [3.333, 8.018, 22.402], [1.581, 5.164, 24.412], [5.081, 5.165, 24.413], [3.819, 3.505, 20.427], [1.582, 1.355, 22.888], [8.583, 2.724, 24.361], [5.208, 0.883, 16.595], [1.712, 3.477, 19.769], [8.578, 5.164, 24.415], [6.83, 5.491, 22.599], [1.427, 9.015, 19.656], [6.835, 8.019, 22.401], [1.581, 7.973, 24.355], [6.834, 0.243, 22.598], [1.583, 10.414, 24.414], [2.544, 7.199, 19.196], [10.331, 4.019, 23.99], [9.217, 9.475, 19.297], [5.154, 1.993, 20.833], [0.939, 4.834, 17.233], [8.584, 1.356, 22.89], [10.329, 5.491, 22.601], [10.302, 1.383, 16.039], [5.216, 1.462, 13.426], [3.437, 7.322, 14.147], [7.24, 9.076, 15.709], [8.386, 0.95, 14.384], [8.321, 5.744, 18.494], [8.895, 5.188, 13.457], [3.157, 0.825, 15.85], [9.016, 10.395, 13.995], [1.234, 1.025, 12.09], [7.73, 4.456, 15.213], [4.414, 5.774, 15.023], [9.937, 7.198, 18.438], [5.019, 7.86, 16.644], [8.495, 8.185, 13.125], [7.631, 6.38, 11.954], [3.95, 3.981, 16.304], [6.76, 4.588, 17.271], [4.88, 4.677, 13.317], [3.196, -0.102, 17.957], [8.089, 9.328, 13.333]]}, "notes_on_the_results": {"known_limit": "Where our DFT code holds a lanthanide's 4f shell in the core, it uses pslibrary's PAW files with an added f projector. That projector was set by agreement with VASP, so a repeat in VASP isn't wholly independent. "}, "run_times": ["melt and quench of 2 cells with the learned potential PET-MAD, 64 runs (165 atoms): 2,733 to 6,020 s each on 4 vCPUs (AMD EPYC).", "r²SCAN relaxation in our DFT code, 126 runs (165 atoms): 150 to 1,183 s each on 16 vCPUs (AMD EPYC, Intel Xeon).", "HSE06 single point in our DFT code, 4 runs (165 atoms): 540 to 1,807 s each on 16 vCPUs (AMD EPYC, Intel Xeon)."]}